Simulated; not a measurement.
{"formula": "SrAu5Zn2", "space_group": "Immm", "property": "electric field gradients and quadrupole couplings", "method": {"name": "r²SCAN", "program": "dft", "known_error": "These runs use's own PAW data, which differ from the ground state's."}, "notes": ["The gradients are for atoms at rest. Vzz is the tensor's principal value of largest size. A coupling is the size of eQVzz/h, for the isotope's tabulated quadrupole moment Q (Stone, IAEA, INDC(NDS)-0833, 2021). A site's number counts its element's sites in the structure's order.", "Spin–orbit coupling is left out, which can move the gradients at and beside Au. In our tests it moved some heavy elements' by next to nothing, and Bi's in Bi₂Se₃ by over half."], "caution": "Some of these results are doubtful; see the notes after them.", "structure": {"cell": {"a": 4.189, "b": 7.26, "c": 10.549}, "sites": [["Sr", "2a", 0, 0, 0], ["Au", "2d", 0.5, 0, 0.5], ["Au", "8l", 0, 0.199, 0.3599], ["Zn", "4j", 0.5, 0, 0.2562]], "relaxed_in": "r²SCAN", "starting_structure": "a calculated one from the Alexandria database"}, "values": {"sites": {"Sr": {"Vzz_1e21_V_per_m2": -3.59, "asymmetry": 0.94, "isotope": "87Sr", "quadrupole_coupling_size_MHz": 26.4, "highest_NQR_line_MHz": 4.08}, "Au1": {"Vzz_1e21_V_per_m2": 6.54, "asymmetry": 0.61, "Vzz_axis": "along b", "isotope": "197Au", "quadrupole_coupling_size_MHz": 86.5, "highest_NQR_line_MHz": 45.9}, "Au2": {"Vzz_1e21_V_per_m2": -10.5, "asymmetry": 0.09, "Vzz_axis": "towards a neighbouring Zn", "isotope": "197Au", "quadrupole_coupling_size_MHz": 139, "highest_NQR_line_MHz": 69.7}, "Zn": {"Vzz_1e21_V_per_m2": 5.27, "asymmetry": 0.33, "isotope": "67Zn", "quadrupole_coupling_size_MHz": 15.6, "highest_NQR_line_MHz": 4.57}}}, "ground_state": {"method": "r²SCAN", "program": "dft", "energy_above_hull_meV_per_atom": 74, "magnetic_order": "none"}, "notes_on_the_results": {"notes": ["By Löwdin's projections in the DFT code, Au1's d orbitals hold 9.78 electrons, and dxy + dx²−y² − (dxz + dyz)/2 − dz² is −0.03, with z along the axis of Vzz; Au2's d orbitals hold 9.77 electrons, and dxy + dx²−y² − (dxz + dyz)/2 − dz² is +0.02, with z along the axis of Vzz. These counts move charge from anions to cations, so they compare only between sites with like neighbours, and to about 0.03 electron. A positive imbalance makes Vzz more positive, but uneven p orbitals, which aren't counted, often outweigh it.", "The gradient at Au1 and Au2 is less sure than the known error says. Those of linear gold(I) were 11 to 38% too small, and those of square-planar gold(III) up to 1.9 mm/s off, most of all where the measured one is near zero.", "At Sr and Zn, a coarser mesh of k-points may change the gradient by up to a quarter, or by 0.04 × 10²¹ V/m² where it is small.", "Where the asymmetry is near 1, Vzz's sign and axis say little."]}, "run_times": {"this_property": ["r²SCAN single point with electric field gradients (8 atoms, 2,400 k-points): 3.7 min on 4 vCPUs (Intel Xeon).", "r²SCAN single point with electric field gradients on a coarser k-mesh as a check (8 atoms, 1,215 k-points): 26 s on 4 vCPUs (Intel Xeon).", "r²SCAN single point (8 atoms, 540 k-points): 46 s on 4 vCPUs (Intel Xeon).", "Together these used 20 vCPU-minutes."]}}